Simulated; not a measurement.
{"formula": "SrCu4As2", "space_group": "R-3m", "property": "Raman spectrum", "method": {"name": "harmonic modes at Γ, from force constants by perturbation theory in r²SCAN", "program": "The DFT code, with our own scripts for the modes and their symmetries", "known_error": "In our tests on 8 metals, half of 23 measured Raman lines were met within 2.1%, but three were 13 to 15% off."}, "notes": ["Only a few kinds of bond are examined in naming a mode's motion, so it may also stretch others.", "The lines' areas aren't calculated.", "The k-points can move a metal's low modes far: in our tests a denser mesh raised one by half in one metal, and made a large imaginary one real in another.", "Wavevectors q are in the reciprocal axes of the conventional cell."], "caution": "Some of these results are doubtful; see the notes after them.", "values": {"lines_allowed_by_symmetry": 6, "strongest_line_cm-1": null, "strongest_line_percent_of_area": null, "strongest_line_efficiency_1e-9_per_cm_per_sr": null, "total_efficiency_1e-9_per_cm_per_sr": null, "lines": [{"frequency_cm-1": 59, "symmetry": "Eg", "kinetic_energy_and_motion": "Cu 57%, As 43%"}, {"frequency_cm-1": 100, "symmetry": "A1g", "kinetic_energy_and_motion": "Cu 100%"}, {"frequency_cm-1": 114, "symmetry": "A1g", "kinetic_energy_and_motion": "Cu 79%, As 21%"}, {"frequency_cm-1": 142, "symmetry": "Eg", "kinetic_energy_and_motion": "Cu 73%, As 27%; stretches Cu–As"}, {"frequency_cm-1": 197, "symmetry": "Eg", "kinetic_energy_and_motion": "Cu 70%, As 30%; stretches Cu–As"}, {"frequency_cm-1": 202, "symmetry": "A1g", "kinetic_energy_and_motion": "As 78%, Cu 22%; stretches Cu–As"}], "optical_modes_by_where_symmetry_allows_them": {"Raman": "3A1g + 3Eg", "infrared": "3A2u + 3Eu"}}, "structure": {"cell": {"a": 4.159, "c": 23.598}, "sites": [["Sr", "3a", 0, 0, 0], ["Cu", "6c", 0, 0, 0.1447], ["Cu", "6c", 0, 0, 0.4412], ["As", "6c", 0, 0, 0.2476]], "relaxed_in": "r²SCAN", "starting_structure": "a measured one from the Crystallography Open Database"}, "ground_state": {"method": "r²SCAN", "program": "dft", "energy_above_hull_meV_per_atom": 28, "magnetic_order": "none"}, "notes_on_the_results": {"notes": ["In r²SCAN the crystal has no gap, so any laser would be in resonance.", "Its harmonic spectrum, by frozen waves, has a mode of 44i cm⁻¹ at q = (1/2, 0, 1/2), so the crystal may distort at 0 K, and all of this is for the undistorted structure."]}, "run_times": {"this_property": ["r²SCAN DFPT Γ-point phonons with their ground state (7 atoms, 864 k-points): 9.7 min on 16 vCPUs (Intel Xeon)."]}}